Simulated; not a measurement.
{"formula": "HgIn2Te4", "space_group": "I-42m", "property": "relaxed structure and ground state", "method": {"name": "HSEsol", "program": "dft", "in_general": "The crystal is relaxed with density functional theory in a plane-wave PAW code, using HSEsol, a hybrid of PBEsol with a quarter of exact exchange at short range, with spin. DFT starts from a learned potential's guess (PET-MAD or PET-OMat) where that lies near the starting structure, and from the starting structure too where the guess goes far. A few collinear magnetic orders are tried wherever a moment survives, and the relaxation keeps the starting symmetry unless such an order lowers it. All this is at 0 K, for perfectly ordered crystals, without zero-point energy, spin–orbit coupling, a Hubbard U or long-range dispersion forces. Here r²SCAN relaxes each crystal first and searches its magnetic orders. HSEsol then relaxes it again on a coarser k-mesh, and its energy is corrected to the usual mesh by the change that r²SCAN shows between the two. In HSE06, where we tested it, that leaves an error of about 2 meV per atom in an insulator, and up to 20 in a metal. Where both functionals give a crystal no moments and a gap of over 0.15 eV, and r²SCAN shows that the coarser mesh displaces its structure, that is corrected in the same way.", "caveats": ["Spin–orbit coupling, which is left out, may narrow this gap. In our tests on 257 tellurides, pooled over methods from PBE and r²SCAN to hybrids and G₀W₀, it took 0.2 eV off the gap in the median, and up to 0.6.", "HSEsol keeps HSE06's screening length, which HSE06's authors chose partly by its agreement with 13 solids' measured band gaps, and this crystal may have been among them.", "Two orderings of Hg and In have been reported. This is the one in I-42m, and the one in I-4 is calculated apart."]}, "values": {"volume_Å3_per_atom": 34.22, "density_g_per_cm3": 6.52, "formation_energy_eV_per_atom": -0.395, "band_gap_eV": 1.17, "least_direct_gap_eV": 1.17, "magnetic_order": "none"}, "structure": {"cell": {"a": 6.17, "c": 12.587}, "sites": [["Hg", "2a", 0, 0, 0], ["In", "4d", 0, 0.5, 0.25], ["Te", "8i", 0.2782, 0.2782, 0.1133]], "relaxed_in": "HSEsol", "starting_structure": "a guess, made by ordering Hg and In as in a defect stannite, in the cell of an entry of the Crystallography Open Database", "before_relaxation": {"space_group": "I-42m", "cell": {"a": 6.186, "c": 12.37}, "sites": [["Hg", "2a", 0, 0, 0], ["In", "4d", 0, 0.5, 0.25], ["Te", "8i", 0.273, 0.273, 0.113]]}}, "notes_on_the_results": {"notes": ["Relaxed HgIn₂Te₄: space group I-42m, 7 atoms in the primitive cell, 34.22 Å³ per atom, 6.52 g/cm³", "Neighbours: Hg has 4 Te at 2.82 Å [HgTe₄ tetrahedron, angles 105 to 119°]. In has 4 Te at 2.79 Å [InTe₄ tetrahedron, angles 104 to 112°]. Te has 2 In at 2.79 Å and 1 Hg at 2.82 Å.", "Formation energy: −0.395 eV per atom, from solid Hg (space group R-3m), tetragonal In (space group I4/mmm) and trigonal Te (space group P3_121).", "Magnetism: no moments.", "r²SCAN had relaxed the crystal to 36.03 Å³ per atom.", "Band gap (HSEsol): 1.17 eV, direct, at Γ. Spin–orbit coupling, which is left out, may narrow this gap. In our tests on 257 tellurides, pooled over methods from PBE and r²SCAN to hybrids and G₀W₀, it took 0.2 eV off the gap in the median, and up to 0.6. On this structure r²SCAN's gap is 0.97 eV, and direct."]}, "run_times": {"this_calculation": ["The learned potential PET-MAD, first guess at the structure, which DFT may not use (7 atoms): 16 s on 4 vCPUs (AMD EPYC).", "r²SCAN single point, 4 runs (7 atoms): from 4 s (32 k-points) to 27 s (36 k-points, spin-polarised) on 4 vCPUs (AMD EPYC), summing to 50 s.", "r²SCAN relaxation, 2 runs (7 atoms): 17 s (147 k-points, 2 steps) and 83 s (75 k-points, 4 steps) on 4 vCPUs.", "HSEsol relaxation (7 atoms, 32 k-points, 6 steps): 3.0 min on 16 vCPUs (Intel Xeon).", "r²SCAN single point with band energies, 4 runs (7 atoms, 5×5×5 k-mesh): from 9 s (bands at 10 k-points) to 20 s (bands at 61 k-points) on 4 vCPUs (AMD EPYC), summing to 49 s.", "HSEsol single point with band energies (7 atoms, 75 k-points, bands at 3 k-points): 55 s on 16 vCPUs (AMD EPYC).", "Together these used 78 vCPU-minutes."]}}